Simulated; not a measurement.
{"formula": "CaLa3Co", "space_group": "Pm-3m", "property": "altermagnetism and spin splitting", "method": {"name": "r²SCAN", "program": "dft", "known_error": "Its classing of a given order agreed with a second analysis for all 137 antiferromagnets in our tests, so it is as sure as the calculated order and structure."}, "notes": ["In the calculated order, spins are opposed in all of the Co–Co pairs at 5.59 Å and in none at 7.90 Å. The real crystal's pattern can be another.", "The remaining notes are on the crystal's structure and ground state.", "r²SCAN puts the magnetic metals Cr, Fe and Co too low in energy beside many of their compounds, so one that has been made can seem unstable, most of all where that element is among its competing phases.", "r²SCAN can give a metal moments that are too large, or that the real one lacks, and can choose the wrong order."], "values": {"is_altermagnet": false, "largest_spin_moment_within_a_sphere_μB": 0.77}, "structure": {"cell": {"a": 5.589}, "sites": [["Ca", "1a", 0, 0, 0], ["La", "3c", 0, 0.5, 0.5], ["Co", "1b", 0.5, 0.5, 0.5]], "relaxed_in": "r²SCAN", "starting_structure": "a calculated one from the Alexandria database"}, "ground_state": {"method": "r²SCAN", "program": "dft", "energy_above_hull_meV_per_atom": 73, "magnetic_order": "antiferromagnetic"}, "notes_on_the_results": {"notes": ["It isn't an altermagnet, since a translation takes one spin's atoms to the other's, which makes the two spins' bands the same at every k-point. None of the orders that were searched is one."]}}